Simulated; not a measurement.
{"formula": "Zn2SnO4", "space_group": "P4_122", "property": "a dopant's or impurity's charge states, levels and formation energy", "of": {"defect": "interstitial Co"}, "series": ["Guests between the atoms in Zn2SnO4 (P4_122)", "Co between the atoms in different crystals"], "results": {"r²SCAN": {"method": {"name": "r²SCAN supercell at one k-point, searched from several starting structures in PBEsol, corrected for its size, and set against HSE06's band edges", "program": "VASP 6.6.1 for the supercells and the alignment of the band edges, and our DFT code for the host's permittivities, gap in HSE06 and competing phases, with our own scripts for the search, the relaxations and the size correction", "known_error": "As it's run here, against 10 measured levels of interstitials (all in Si or Ge), this method was 0.08 eV off on average, or 7% of the gap (18% at worst), where guessing mid-gap is 27% off. Any that it didn't find in the gap (2) count as at its edge. That passed our mark. The tests of the method as it's run here weren't blind: the calculation, and our rules for which values count, were refined after results on those cases had been seen, though nothing was fitted to them. Formation energies were checked only for 8 interstitial 3d metals in Si, and were 0.43 eV (16%) from measured ones on average, and mostly too low.", "formation_energies": "They are VASP's, all lowered by 0.24 eV, which is our DFT code's difference from it on single points at a charge of +3, each with its own elements. That is because VASP's PAW files here are lighter."}, "values": {"host_band_gap_in_HSE06_eV": 3.27, "stable_charges": [4, 3, 2, 1, 0], "further_charges_may_be_stable": true, "transition_levels": [{"charges": "+4/+3", "above_valence_band_eV": 0.21, "below_conduction_band_eV": 3.06}, {"charges": "+3/+2", "above_valence_band_eV": 2.02, "below_conduction_band_eV": 1.25}, {"charges": "+2/+1", "above_valence_band_eV": 3.15, "below_conduction_band_eV": 0.12}, {"charges": "+1/0", "above_valence_band_eV": null, "below_conduction_band_eV": null}], "formation_energy_with_fermi_level_at_valence_band_top_eV": {"+4": -5.43, "+3": -5.21, "+2": -3.19, "+1": -0.04, "0": null}, "formation_energy_with_fermi_level_in_mid_gap_eV": -0.31, "growth_for_these_energies": {"favours_the_defect": "most", "chemical_potentials_from_elements_at_0_K_eV": {"Co": 0.0}, "in_equilibrium_with": ["elemental Co"]}, "unpaired_electrons": {"+4": 1, "+3": 0, "+2": 3, "+1": 2}, "capture_of_a_carrier": {"charge_before": 4, "captures": "electron", "zero_phonon_line_eV": 3.06, "relaxation_energy_eV": 0.52, "mean_phonon_energy_meV": 66, "huang_rhys_factor": 7.8, "classical_barrier_to_nonradiative_capture_eV": 3.12, "emission_peak_if_radiative_eV": 2.54, "emission_width_at_300_K_eV": 0.47}}, "bader_charges": {"method": "Bader's partition of r²SCAN's density in our DFT code, on VASP's structures and spins, in units of e. They are usually much smaller than formal charges.", "by_the_cell's_charge": {"+4": {"guest": 1.66, "nearest_neighbours": [{"element": "O", "count": 6, "mean_charge": -1.17, "in_the_perfect_crystal": -1.3}]}, "+3": {"guest": 1.48, "nearest_neighbours": [{"element": "O", "count": 6, "mean_charge": -1.22, "in_the_perfect_crystal": -1.3}]}, "+2": {"guest": 1.35, "nearest_neighbours": [{"element": "O", "count": 6, "mean_charge": -1.3, "in_the_perfect_crystal": -1.3}]}, "+1": {"guest": 0.88, "nearest_neighbours": [{"element": "Zn", "count": 2, "mean_charge": 1.27, "in_the_perfect_crystal": 1.35}, {"element": "O", "count": 6, "mean_charge": -1.31, "in_the_perfect_crystal": -1.3}]}}}, "second_code": {"method": "Our DFT code repeated the stable states in r²SCAN as single points on VASP's structures and spins, with its own PAW files and its own energies of the elements. It then searched each for a lower electronic state, with the spin free and the atoms held. The structures, the band edges, any change in a larger supercell and any hydrogen-like estimate are taken from the first calculation, so those aren't checked.", "levels_above_valence_band": {"(+4/+3)": {"VASP_eV": 0.21, "dft_eV": 0.29, "difference_as_percent_of_the_gap": 2.6}, "(+3/+2)": {"VASP_eV": 2.02, "dft_eV": 2.06, "difference_as_percent_of_the_gap": 1.2}, "(+2/+1)": {"VASP_eV": 3.15, "dft_eV": 3.21, "difference_as_percent_of_the_gap": 1.6}}, "formation_energy_from_the_elements_in_mid_gap": {"dft_eV": -0.31}, "search_by_charge": {"+4": "It found no state more than 0.05 eV lower.", "+3": "It found no state more than 0.05 eV lower.", "+2": "It found no state more than 0.05 eV lower.", "+1": "It found no state more than 0.05 eV lower."}}, "g0w0": {"method": "Our DFT code ran G₀W₀ from r²SCAN, without spin–orbit coupling, on the host's own cell, with a k-mesh of 3×3×2, and on the defect's closed shells, with the supercell's 112 sites and one k-point. A closed shell's quasiparticle gives the level with the atoms held, and our own code corrects that for the cell's size, taking its charge as a point. VASP's energy of the relaxation that follows is added where an electron leaves, and subtracted where one arrives. A level that takes several electrons at once is the mean of its steps. These levels weren't converged in the cell's size or checked against measurements, and a d or f level can depend strongly on the functional from which G₀W₀ starts.", "host's_gap_eV": 3.85, "levels": {"(+4/+3)": {"r²SCAN's_level_as_percent_of_HSE06's_gap": 6, "G₀W₀'s_level_above_its_valence_band_eV": -0.03, "as_percent_of_its_gap": -1, "steps": [{"from_charge": 3, "to_charge": 4, "G₀W₀'s_level_with_the_atoms_held_eV": -0.26, "r²SCAN's_relaxation_energy_eV": 0.23}]}}}}, "HSE06": {"method": {"name": "HSE06 supercell at one k-point, with the atoms relaxed from where r²SCAN left them after a search in PBEsol, and also from where the other hybrid did, and corrected for its size", "program": "Our DFT code, after the semilocal runs in VASP 6.6.1, with our own scripts for the search, the relaxations and the size correction", "known_error": "As it's run here, against 9 measured levels of interstitials (all in Si or Ge), this method was 0.13 eV off on average, or 12% of the gap (28% at worst), where guessing mid-gap is 26% off. Any that it didn't find in the gap (2) count as at its edge. That missed our pass mark, since it lacked over a fifth of the levels. It gave no value for 1 more. The tests of the method as it's run here weren't blind: the calculation, and our rules for which values count, were refined after results on those cases had been seen, though nothing was fitted to them."}, "values": {"host_band_gap_eV": 3.31, "stable_charges": null, "transition_levels": [{"charges": "+3/+2", "above_valence_band_eV": 1.35, "below_conduction_band_eV": 1.96}, {"charges": "+2/+1", "above_valence_band_eV": null, "below_conduction_band_eV": null}, {"charges": "+1/0", "above_valence_band_eV": null, "below_conduction_band_eV": null}]}}, "DD-RSH-CAM": {"method": {"name": "DD-RSH-CAM supercell at one k-point, with the atoms relaxed from where r²SCAN left them after a search in PBEsol, and also from where the other hybrid did, and corrected for its size", "program": "Our DFT code, after the semilocal runs in VASP 6.6.1, with our own scripts for the search, the relaxations and the size correction", "known_error": "As it's run here, against 9 measured levels of interstitials (all in Si or Ge), this method was 0.23 eV off on average, or 20% of the gap (54% at worst), and mostly too high, where guessing mid-gap is 26% off. Any that it didn't find in the gap (2) count as at its edge. That missed our pass mark, since it lacked over a fifth of the levels. It gave no value for 1 more. The tests of the method as it's run here weren't blind: the calculation, and our rules for which values count, were refined after results on those cases had been seen, though nothing was fitted to them."}, "values": {"host_band_gap_eV": 4.78, "stable_charges": null, "transition_levels": [{"charges": "+3/+2", "above_valence_band_eV": 2.17, "below_conduction_band_eV": 2.61}, {"charges": "+2/+1", "above_valence_band_eV": null, "below_conduction_band_eV": null}, {"charges": "+1/0", "above_valence_band_eV": null, "below_conduction_band_eV": null}], "capture_of_a_carrier": {"charge_before": 3, "captures": "electron", "zero_phonon_line_eV": 2.61, "relaxation_energy_eV": 1.13, "mean_phonon_energy_meV": 70, "huang_rhys_factor": 16.2, "classical_barrier_to_nonradiative_capture_eV": 0.49, "emission_peak_if_radiative_eV": 1.49, "emission_width_at_300_K_eV": 0.71}}}}, "formation_energy_from_the_elements_in_mid_gap": {"about": "The guest comes from its element at 0 K, and any atom that it replaces returns to its own, so no compound limits their chemical potentials. The Fermi level is in the middle of HSE06's gap, and each method has its own lowest charge there. The elements have r²SCAN's structures and magnetic orders in each method, but for weak moments and moves worth under 0.05 eV, and any change that r²SCAN found in a larger supercell is added in each. Unless it's noted otherwise, the r²SCAN and rev-vdW-DF2 values are VASP's, shifted by our DFT code's difference from it on single points in r²SCAN. The HSE06 value comes from the same code and supercells as its levels, with no dispersion forces. The rev-vdW-DF2 value comes from single points in VASP on r²SCAN's structures and spins, at each charge within 0.5 eV of the lowest in r²SCAN. HSE06's and rev-vdW-DF2's formation energies haven't been checked against measurements. The shift of VASP's values is 0.24 eV downwards.", "r²SCAN": {"program": "VASP, shifted towards our DFT code", "charge": 3, "energy_eV": -0.31}, "HSE06": {"no_value": "It isn't settled in this method."}, "rev-vdW-DF2": {"program": "VASP, shifted towards our DFT code", "charge": 3, "energy_eV": 0.01}, "agreement": {"on_the_sign": "too near zero to tell", "spread_eV": 0.32, "spread_as_percent_of_the_mean_size": 200}}, "explaining_quantities": {"about": "These are for the first supercell, and the charges that came out stable, except those whose energy is only an estimate. Each functional relaxes from the last one's structure, and stops once it's predicted to gain under 8 meV more (16 in r²SCAN, after its first step), so distances may be a few hundredths of an Å off its own minimum, or still the last one's. One k-point can split bonds that should be equal, by as much as 6% for a soft centre in a narrow gap, and so a splitting of that size doesn't show a real distortion. A guest's move off its site may be false too. Orbitals are Kohn–Sham ones at the supercell's one k-point, which misses the band edges, and count from that functional's own valence-band top with no correction for the cell's charge, so they aren't transition levels. The nearest atoms needn't all be bonded.", "host_band_edges_on_r²SCAN's_structure_with_the_mean_potentials_aligned": {"r²SCAN": {"valence_band_top_eV": 0.0, "conduction_band_bottom_eV": 2.01}, "HSE06": {"valence_band_top_eV": -0.96, "conduction_band_bottom_eV": 2.31}}, "host_static_permittivity_in_r²SCAN_principal_values": [10.9, 10.9, 10.9], "r²SCAN": {"moments_and_shares": "within VASP's atomic spheres", "by_charge": {"+4": {"nearest_atoms_Å": {"O": [1.87, 1.88, 1.93, 1.94, 1.94, 1.95]}, "largest_move_of_a_host_atom_Å": 2.93, "the_cell's_moment_μB": 1, "moment_on_the_guest_μB": 0.8, "highest_filled_orbital": {"eV": 0.0, "percent_on_the_guest": 1}, "lowest_empty_orbital": {"eV": 0.24, "percent_on_the_guest": 69}}, "+3": {"nearest_atoms_Å": {"O": [1.91, 1.95, 1.96, 1.97, 1.97, 1.97]}, "largest_move_of_a_host_atom_Å": 2.9, "the_cell's_moment_μB": 0, "highest_filled_orbital": {"eV": 0.18, "percent_on_the_guest": 64}, "lowest_empty_orbital": {"eV": 2.61, "percent_on_the_guest": 15}}, "+2": {"nearest_atoms_Å": {"O": [2.05, 2.06, 2.09, 2.13, 2.14, 2.18]}, "largest_move_of_a_host_atom_Å": 2.87, "the_cell's_moment_μB": 3, "moment_on_the_guest_μB": 2.67, "highest_filled_orbital": {"eV": 1.57, "percent_on_the_guest": 91}, "lowest_empty_orbital": {"eV": 2.68, "percent_on_the_guest": 0}}, "+1": {"nearest_atoms_Å": {"O": [2.09, 2.09, 2.21, 2.22, 2.28, 2.28], "Zn": [2.25, 2.25]}, "largest_move_of_a_host_atom_Å": 0.36, "the_cell's_moment_μB": 2, "moment_on_the_guest_μB": 2.01, "highest_filled_orbital": {"eV": 2.4, "percent_on_the_guest": 83}, "lowest_empty_orbital": {"eV": 2.66, "percent_on_the_guest": 2}}}}, "HSE06": {"moments_and_shares": "Hirshfeld's and Voronoi's, in our DFT code", "by_charge": {"+3": {"is_settled": false, "nearest_atoms_Å": {"O": [1.89, 1.94, 1.95, 1.96, 1.96, 1.96]}, "largest_move_of_a_host_atom_Å": 2.9, "the_cell's_moment_μB": 0, "highest_filled_orbital": {"eV": 0.02, "percent_on_the_guest": 0}, "lowest_empty_orbital": {"eV": 3.94, "percent_on_the_guest": 0}}, "+2": {"is_settled": false, "nearest_atoms_Å": {"O": [2.05, 2.07, 2.09, 2.13, 2.15, 2.18]}, "largest_move_of_a_host_atom_Å": 2.89, "the_cell's_moment_μB": 3, "moment_on_the_guest_μB": 2.69, "highest_filled_orbital": {"eV": 0.98, "percent_on_the_guest": 80}, "lowest_empty_orbital": {"eV": 4.0, "percent_on_the_guest": 0}}}}, "DD-RSH-CAM": {"moments_and_shares": "Hirshfeld's and Voronoi's, in our DFT code", "by_charge": {"+3": {"is_settled": false, "nearest_atoms_Å": {"O": [1.94, 1.97, 2.0, 2.01, 2.05, 2.09]}, "largest_move_of_a_host_atom_Å": 2.94, "the_cell's_moment_μB": 4, "moment_on_the_guest_μB": 3.42, "highest_filled_orbital": {"eV": 0.01, "percent_on_the_guest": 0}, "lowest_empty_orbital": {"eV": 5.43, "percent_on_the_guest": 0}}, "+2": {"is_settled": false, "nearest_atoms_Å": {"O": [2.05, 2.08, 2.09, 2.13, 2.16, 2.19]}, "largest_move_of_a_host_atom_Å": 2.89, "the_cell's_moment_μB": 3, "moment_on_the_guest_μB": 2.78, "highest_filled_orbital": {"eV": 0.36, "percent_on_the_guest": 16}, "lowest_empty_orbital": {"eV": 5.5, "percent_on_the_guest": 0}}}}}, "structure": {"host": {"relaxed_in": "r²SCAN", "relaxed_by": "our DFT code", "cell": {"a": 6.133, "c": 8.615}, "sites": [["Zn", "4a", 0, 0.225, 0], ["Zn", "4c", 0.2538, 0.2538, 0.375], ["Sn", "4b", 0.5, 0.2339, 0], ["O", "8d", 0.0103, 0.2554, 0.7561], ["O", "8d", 0.2574, 0.4776, 0.9901]], "starting_structure": "a calculated one from the Alexandria database"}, "defect_in_r²SCAN": {"supercell_vectors_Å": [[6.133, 6.133, -8.615], [6.133, -6.133, -8.615], [-6.133, 6.133, -8.615]], "the_16_nearest_atoms_from_the_guest_by_charge_Å": {"+4": [["O", -1.4, -1.25, -0.06], ["O", -0.01, 0.03, 1.88], ["O", 1.39, -1.33, -0.06], ["O", -0.01, 0.02, -1.94], ["O", 1.42, 1.32, -0.08], ["O", -1.43, 1.34, 0.06], ["Zn", -1.42, -1.57, 2.13], ["Sn", -1.44, 1.55, 2.18], ["Zn", -1.47, -1.87, -1.91], ["Sn", 3.06, -0.09, -0.01], ["Sn", 1.44, 1.56, -2.21], ["Zn", 1.49, -1.54, -2.19], ["Sn", -3.1, -0.04, 0.01], ["O", -2.87, 0.01, 2.05], ["O", 2.88, 0.05, -2.07], ["Zn", 1.59, 0.03, 3.2]], "+3": [["O", -1.42, -1.28, -0.03], ["O", -0.02, 0.01, 1.95], ["O", 1.41, -1.36, -0.06], ["O", -1.44, 1.34, 0.08], ["O", 0.0, 0.0, -1.97], ["O", 1.45, 1.33, -0.07], ["Zn", -1.37, -1.57, 2.12], ["Sn", -1.41, 1.52, 2.18], ["Zn", -1.45, -1.86, -1.87], ["Sn", 1.43, 1.53, -2.17], ["Zn", 1.49, -1.54, -2.16], ["Sn", 3.04, -0.1, 0.01], ["Sn", -3.08, -0.05, 0.03], ["O", 2.9, 0.04, -2.06], ["O", -2.89, 0.03, 2.07], ["Zn", 1.56, 0.01, 3.21]], "+2": [["O", -1.58, -1.31, -0.05], ["O", -0.07, 0.09, 2.06], ["O", 1.54, -1.41, -0.12], ["O", 1.56, 1.44, -0.13], ["O", 0.01, 0.05, -2.14], ["O", -1.6, 1.47, 0.07], ["Zn", -1.39, -1.49, 2.08], ["Zn", -1.45, -1.78, -1.9], ["Zn", 1.48, -1.47, -2.19], ["Sn", -1.44, 1.58, 2.14], ["Sn", 3.04, -0.05, -0.03], ["Sn", 1.41, 1.58, -2.2], ["Sn", -3.11, 0.01, 0.0], ["Zn", 1.54, 0.08, 3.18], ["Zn", 1.51, -3.04, 0.99], ["O", -2.94, 0.09, 2.06]], "+1": [["O", -0.06, -0.05, 2.09], ["O", 0.06, -0.05, -2.09], ["O", 1.57, 1.56, -0.02], ["O", -1.57, 1.56, 0.03], ["Zn", 1.88, -0.02, 1.24], ["Zn", -1.88, -0.02, -1.24], ["O", 1.59, -1.64, -0.08], ["O", -1.59, -1.64, 0.08], ["Zn", 0.0, 2.96, 0.0], ["Zn", -1.41, 1.54, 2.2], ["Zn", 1.41, 1.54, -2.2], ["Sn", 1.45, -1.56, -2.18], ["Sn", -1.46, -1.56, 2.18], ["Zn", 0.0, -3.25, 0.0], ["O", 2.92, -0.05, -2.26], ["O", 0.06, -3.05, -2.08]]}}}, "notes": {"on all the methods": ["Charges from +5 to +1 were calculated, in a supercell of 112 atoms whose images lie 12.2 Å apart. There, at one mean-value k-point, away from Γ, VASP relaxed 106 defect structures with PBEsol, and then, with r²SCAN, the best at each charge that the defect held. A relaxation stops, often at its first step in the second functional, once it is predicted to gain under 4 meV more in the first or 8 meV in the second (16 after its first step), and that gain is counted. One that runs out of steps may have up to 50 meV left. The size correction (after Kumagai and Oba) uses a static permittivity of 10.9. Of the structures in PBEsol, 48 began from random places, at charges of +4, +3, +2 and +1, and six of these came to no usable end. Where PBEsol left other forms near the best there, the lowest few were relaxed in r²SCAN too. Last, four in PBEsol began from the best structure of a nearby charge. That stage found no clearly lower state that is counted.", "With r²SCAN, VASP also ran the states that are stable or nearly so in a larger supercell, of 280 atoms whose images lie 16.2 Å apart, but not every run there finished and came to rest. So they all keep the first cell's energies.", "Only its likeliest places and some random ones were calculated, so a lower one may have been missed.", "A guest that takes a host atom's site, and leaves that atom between the others, can count as this defect too, but the search often misses such forms. The values aren't compared with those of the two as separate defects, which may cost less.", "Only the nearest neighbours are listed, so longer bonds may be left out.", "Every value leaves out spin–orbit coupling, which in r²SCAN hardly changes the host's gap.", "The host was relaxed with its symmetry kept. On a coarser k-mesh that both codes took, VASP's gap with the supercell's PAW files differs from our DFT code's in HSE06 by −0.052 eV (−1.6%), and in DD-RSH-CAM by −0.070 eV (−1.5%). The conduction-band bottom is set by our DFT code's gap, so depths below it from VASP's cells would change by as much against VASP's own.", "DD-RSH-CAM's share of exact exchange comes from the electronic permittivity in r²SCAN, and wasn't made self-consistent. Fitted to the screening in the random-phase approximation on r²SCAN's bands, its inverse range is 1.46 Å⁻¹.", "The search can still miss a lower structure. In 91 settled defects of a random sample, twelve further random starting structures at each charge that they held lowered the least energy at some Fermi level by over 0.1 eV in 11, in r²SCAN's first supercell. The median of those falls was 0.4 eV (17% of the gap), and the largest 1.9 eV. Counting unstable charges too, 27 of 424 states fell by over 0.1 eV. This record's values include no such further random structures.", "To scale any error here, 0.1 eV is 3.1% of this crystal's gap in HSE06. The tests and other runs of ours that the methods' notes cite mostly used earlier builds of the programs."], "on r²SCAN": ["Aligned by the mean electrostatic potential, HSE06's valence-band top lies 0.96 eV below r²SCAN's, and its conduction-band bottom 0.30 eV above r²SCAN's, whose gap is 2.01 eV with the supercell's settings. Unless it is said below, a deep level stays put while those edges move, so its depth changes by that edge's shift.", "The level (+1/0) isn't given: a further electron may well be held like the one before it, but this method can't show how deeply. It isn't known whether the defect can turn negative.", "At a charge of +3, it has 6 O at 1.91 to 1.97 Å, and one Zn atom has moved 2.9 Å away from it. At a charge of +2, with three unpaired electrons and 90% of the atoms' spin on one Co, it has 6 O at 2.05 to 2.18 Å, and one Zn atom has moved 2.9 Å away from it. At a charge of +4, with one unpaired electron and 74% of the atoms' spin on one Co, it has 6 O at 1.87 to 1.95 Å, and one Zn atom has moved 2.9 Å away from it. At a charge of +1, with two unpaired electrons and 88% of the atoms' spin on one Co, it has 6 O at 2.09 to 2.28 Å and 2 Zn at 2.25 Å.", "At a charge of +4 the defect can capture an electron from the conduction-band bottom, which frees 3.06 eV. The atoms then move, by 1.1 amu^½ Å in mass-weighted distance, and give 0.52 eV to phonons, so the emission peaks at 2.54 eV. Of that relaxation, 0.24 eV is the correction for the cell's size, mostly for the ions' polarisation beyond it. The motion and its forces are only those within the cell. By the forces that set off that motion, the phonons' mean energy is 66 meV, and so the Huang–Rhys factor is 7.8. That makes the band 0.44 eV wide at half its height in the cold, and 0.47 eV at 300 K. The two states' parabolas cross 3.1 eV up, which is the classical barrier to capture without light. Any error in HSE06's gap passes into these energies. Stiff modes rule the phonons' mean energy, so the Huang–Rhys factor is a lower bound. This isn't the light of a transition within Co's own d or f shells, which wasn't calculated. In our tests of an earlier version of this method in GaN, emission peaks were 0.15 to 0.9 eV too low, or 4 to 26% of its gap.", "Where Co has a partly filled d or f shell, its levels are less sure, since r²SCAN misplaces such a shell. That near the valence-band top, and at so high a charge, (+4/+3) may not lie in the gap at all, given the error of the correction for the cell's size.", "These numbers aren't settled, and are only for information. With the Fermi level at the valence-band top, the formation energy came out at 3.20 eV or less at a charge of 0. A bound isn't a run's energy, but that of the next charge with a weakly bound carrier added.", "With the Fermi level less than 1.74 eV above the valence-band top its energy is below zero, so it would form until it had pushed the Fermi level back.", "The size correction reaches 2.5 eV, so the energy at a charge of +4 is less sure. The level (+4/+3) lies inside r²SCAN's own valence band, and would leave the gap if it moved with that edge to HSE06's. By this method, the last hole at a charge of +4 is bound hardly more deeply, if at all, than one that traps itself in the perfect crystal, which gains 0.42 eV with its self-interaction avoided. So it may belong or pass to the host, and that charge may not be stable. HSE06 often makes so wide a gap too narrow, by a few tenths of an eV or, in the widest, by over 2 eV, so levels may lie further from one edge or both than is given, and one just inside the true gap may be missed. The edges' error also passes into the formation energies of charged states, and of those with a shallow or localised carrier.", "The chemical potentials rest on energies at 0 K in r²SCAN, by our DFT code, of the elements, the host and any competing phases, each relaxed within its symmetry and searched for lower magnetic states in small cells. Those phases were picked from lists of known and predicted crystals by earlier calculations and learned potentials' estimates, so one may have been missed. Unmeasured cells that seem to be only the host with a little of the guest weren't counted.", "At a charge of +4, +3 and +2 it has in effect taken one Zn's site in the first supercell, so the atom without a site is the host's."], "on HSE06": ["Our DFT code then relaxed the perfect cell and six of the defect's structures in HSE06, on the same lattice. The perfect cell's atoms moved by up to 0.02 Å, which gained 0.13 eV, and the defect's structures were given the same moves beforehand. The valence-band top and the gap of 3.31 eV are HSE06's by our DFT code for the crystal's own cell, whose atoms were relaxed likewise, but on a k-mesh and with its symmetry kept. That widened the gap by 0.04 eV.", "At each structure's end our DFT code searched for a lower electronic state, with the net spin free. The atoms were held in that search, so it can miss a state that is lower only once they have moved. For the states that count it found none more than 0.03 eV lower.", "At a charge of +4 the defect was also relaxed from the structure and spin that it has in DD-RSH-CAM, which gave no clearly lower state that it holds tightly. At a charge of +3 the defect was also relaxed from the structure and spin that it has in DD-RSH-CAM, which gave no clearly lower state that it holds tightly.", "As the Fermi level rises through the gap, the defect's charge seems to go from +3 to +2, then +1, then 0. (+3/+2) lies 1.35 eV above the valence-band top and 1.96 eV below the conduction-band bottom. (+2/+1) isn't settled: at a charge of +1, a further electron may well be held like the one before it, but this method can't show by how much. (+1/0) isn't settled: at a charge of +1, a further electron may well be held like the one before it, but this method can't show by how much. It isn't known whether the defect can turn negative.", "Counting from the valence-band top, the study from r²SCAN's energies, in HSE06's gap of 3.27 eV on r²SCAN's structure, has (+4/+3) at 0.21 eV; (+3/+2) at 2.02 eV; (+2/+1) at 3.16 eV; (+1/0) not settled.", "At a charge of +3, it has 6 O at 1.89 to 1.96 Å, and one Zn atom has moved 2.9 Å away from it. At a charge of +2, with three unpaired electrons and 90% of the atoms' spin on one Co, it has 6 O at 2.05 to 2.18 Å, and one Zn atom has moved 2.9 Å away from it.", "The defect's own relaxation in HSE06 gained 0.07 eV at +4, 0.04 eV at +3, 0.03 eV at +2 and 0.05 eV at +1.", "Where Co has a partly filled d or f shell, its levels are less sure, since its starting structures and spins come from semilocal functionals, and a hybrid too can misplace such a shell.", "These further numbers aren't settled. By HSE06's own states, at +4, +3, +2 and +1, (+2/+1) lies 0.29 eV inside the conduction band.", "HSE06 often makes so wide a gap too narrow, by a few tenths of an eV or, in the widest, by over 2 eV, so levels may lie further from one edge or both than is given, and one just inside the true gap may be missed.", "At a charge of +3 and +2 it has in effect taken one Zn's site in the first supercell, so the atom without a site is the host's."], "on DD-RSH-CAM": ["Our DFT code then relaxed the perfect cell and six of the defect's structures in DD-RSH-CAM, on the same lattice. The perfect cell's atoms moved by up to 0.04 Å, which gained 0.55 eV, and the defect's structures were given the same moves beforehand. The valence-band top and the gap of 4.78 eV are DD-RSH-CAM's by our DFT code for the crystal's own cell, whose atoms were relaxed likewise, but on a k-mesh and with its symmetry kept. That widened the gap by 0.08 eV. DD-RSH-CAM's share of exact exchange falls from 100% at short range to 24% at long range, which is the inverse of the crystal's electronic permittivity, and is half way between at 0.3 Å.", "At each structure's end our DFT code searched for a lower electronic state, with the net spin free. The atoms were held in that search, so it can miss a state that is lower only once they have moved. At a charge of +4 the state that counts is that search's, with three unpaired electrons, and lies 0.75 eV below the state with one unpaired electron from which the search began, which is part of its gain on relaxing. At a charge of +3 the state that counts is that search's, with four unpaired electrons, and lies 1.16 eV below the state with no net spin from which the search began, which is part of its gain on relaxing.", "At a charge of +4 the defect was also relaxed from the structure and spin that it has in HSE06, which gave no clearly lower state that it holds tightly. At a charge of +3 the defect was also relaxed from the structure and spin that it has in HSE06, which gave no clearly lower state that it holds tightly.", "As the Fermi level rises through the gap, the defect's charge seems to go from +3 to +2, then +1, then 0. (+3/+2) lies 2.17 eV above the valence-band top and 2.61 eV below the conduction-band bottom. (+2/+1) isn't settled: at a charge of +1, a further electron may well be held like the one before it, but this method can't show by how much. (+1/0) isn't settled: at a charge of +1, a further electron may well be held like the one before it, but this method can't show by how much. It isn't known whether the defect can turn negative.", "Counting from the valence-band top, the study from r²SCAN's energies, in HSE06's gap of 3.3 eV, has (+4/+3) at 0.21 eV; (+3/+2) at 2.02 eV; (+2/+1) at 3.16 eV; (+1/0) not settled. That puts (+4/+3) 3.06 eV, (+3/+2) 1.25 eV and (+2/+1) 0.12 eV below HSE06's conduction-band bottom.", "At a charge of +3, with four unpaired electrons and 85% of the atoms' spin on one Co, it has 6 O at 1.94 to 2.09 Å, and one Zn atom has moved 2.9 Å away from it. At a charge of +2, with three unpaired electrons and 93% of the atoms' spin on one Co, it has 6 O at 2.05 to 2.19 Å, and one Zn atom has moved 2.9 Å away from it.", "The defect's own relaxation in DD-RSH-CAM gained 0.86 eV at +4, 1.24 eV at +3, 0.06 eV at +2 and 0.07 eV at +1.", "At a charge of +3 the defect can capture an electron from the conduction-band bottom, which frees 2.61 eV. The atoms then move, by 1.6 amu^½ Å in mass-weighted distance, and give 1.13 eV to phonons, so the emission peaks at 1.49 eV. Of that relaxation, 0.31 eV is the correction for the cell's size, mostly for the ions' polarisation beyond it. The motion and its forces are only those within the cell. By the forces that set off that motion, the phonons' mean energy is 70 meV, and so the Huang–Rhys factor is 16. That makes the band 0.66 eV wide at half its height in the cold, and 0.71 eV at 300 K. The two states' parabolas cross 0.49 eV up, which is the classical barrier to capture without light. Any error in DD-RSH-CAM's gap passes into these energies. Stiff modes rule the phonons' mean energy, so the Huang–Rhys factor is a lower bound. This isn't the light of a transition within Co's own d or f shells, which wasn't calculated. This hybrid's light, as it's calculated here, wasn't checked against measurement.", "Where Co has a partly filled d or f shell, its levels are less sure, since its starting structures and spins come from semilocal functionals, and a hybrid too can misplace such a shell.", "These further numbers aren't settled. By DD-RSH-CAM's own states, at +4, +3, +2 and +1, (+2/+1) lies 0.98 eV inside the conduction band.", "In our tests on oxides of Zn, Cd or main-group metals, DD-RSH-CAM's gap was usually wider than the measured one, in nine of them by 0.7 eV on average. So this gap may be too wide, and levels may lie nearer one edge or both than is given.", "At a charge of +3 and +2 it has in effect taken one Zn's site in the first supercell, so the atom without a site is the host's."]}, "run_times": ["HSE06 single point, with a search for lower states, in our DFT code (112 atoms): 18 s on one H100.", "HSE06 relaxation, with a search for lower states, in our DFT code (112 atoms): 21 s on one H200.", "HSE06 band edges of the host in our DFT code (28 atoms): 30 s on 16 vCPUs (AMD EPYC).", "HSE06 relaxation of the host's own cell in our DFT code (28 atoms): 87 s on 8 vCPUs (AMD EPYC).", "HSE06 band edges of the host in our DFT code (28 atoms): 61 s on 8 vCPUs (AMD EPYC).", "HSE06 relaxation, with a search for lower states, in our DFT code, 6 runs (113 atoms): 1,061 to 4,061 s each on 16 vCPUs (AMD EPYC, Intel Xeon).", "DD-RSH-CAM single point, with a search for lower states, in our DFT code, 2 runs (112 to 113 atoms): 419 to 2,456 s each on 16 vCPUs (AMD EPYC).", "DD-RSH-CAM relaxation, with a search for lower states, in our DFT code, 7 runs (112 to 113 atoms): 544 to 10,551 s each on 16 vCPUs (AMD EPYC, Intel Xeon).", "DD-RSH-CAM band edges of the host in our DFT code (28 atoms): 41 s on 16 vCPUs (AMD EPYC).", "DD-RSH-CAM relaxation of the host's own cell in our DFT code (28 atoms): 169 s on 8 vCPUs (Intel Xeon).", "DD-RSH-CAM band edges of the host in our DFT code (28 atoms): 123 s on 8 vCPUs (AMD EPYC).", "HSE06 single point of a reference in our DFT code (2 atoms): 372 s on 8 vCPUs (AMD EPYC).", "r²SCAN single point, with a search for lower states, in our DFT code, 5 runs (112 to 113 atoms): 63 to 286 s each on 16 vCPUs (AMD EPYC, Intel Xeon).", "r²SCAN single point of a reference in our DFT code (2 atoms): 17 s on 8 vCPUs (AMD EPYC).", "G₀W₀ of the host in our DFT code (28 atoms): 31 s on 16 vCPUs (AMD EPYC).", "G₀W₀ of a doped supercell in our DFT code (113 atoms): 114 s on 16 vCPUs (AMD EPYC)."]}